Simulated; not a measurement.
{"formula": "Mg6In5Sn", "space_group": "Immm", "property": "optical response and colour of a metal", "method": {"name": "r²SCAN", "program": "dft", "known_error": "In our tests on 21 metals, its reflectance near 633 nm missed the measured one by 4 percentage points in the median, but by 19 to 28 in copper, TiN and AuAl₂, and in an earlier test by 38 in VN."}, "notes": ["The spectrum is that of independent particles, without local fields or spin–orbit coupling. The free electrons' damping isn't calculated, but taken as 0.1 eV. The transitions between bands are smeared by 0.1 eV, and their lifetimes, which would smooth peaks and dips, are left out.", "A reflectance is a flat surface's at normal incidence, and the colour is that of its mirror reflection in daylight. They and ε are means over polarisations. The film is free-standing and has that mean ε, and the sunlight is AM1.5G. The sphere is far smaller than the wavelength, and a value for a range is a mean over photon energy.", "The lowest plasmon is taken as the first energy at which ε₁ rises through zero with an ε₂ under 2, or under 5 if that zero is sharp. The strongest peak of energy loss can lie far higher. Over 8 eV ε₁ often grazes zero, so the plasmon can be many eV wide, and another zero could have counted. Its energy hasn't been tested against measurement."], "values": {"unscreened_plasma_energy_of_free_electrons_eV": 8.56, "least_unscreened_plasma_energy_over_polarisations_eV": 7.95, "polarisation_of_plasmon_and_onset": "along c", "lowest_plasmon_eV": 11.75, "interband_onset_eV": null, "reflectance_percent": {"450 nm": 82, "550 nm": 82, "633 nm": 79, "650 nm": 78}, "permittivity_at_633_nm": {"ε1": -25, "ε2": 29}, "interband_ε2": {"0.5 eV": 41, "0.75 eV": 13, "1 eV": 38, "1.25 eV": 25, "1.5 eV": 15, "2 eV": 26, "3 eV": 9.1, "5 eV": 1.4}, "plasmonic_quality_−ε1/ε2_at_633_nm": 0.86, "colour_CIELAB": {"L*": 92, "a*": -2, "b*": 0, "C*": 2}, "sunlight_absorbed_by_an_opaque_piece_percent": 17, "daylight_through_a_10_nm_film_percent": 13, "width_of_hyperbolic_range_eV": 0.0, "absorption_of_a_small_sphere_in_water_um2_per_um3": {"400 to 700 nm": 6.4, "700 to 1350 nm": 2.9}, "mean_interband_ε2_from_800_to_2500_nm": 24}, "structure": {"cell": {"a": 4.574, "b": 8.734, "c": 13.709}, "sites": [["Mg", "4g", 0, 0.2511, 0], ["Mg", "8l", 0, 0.2492, 0.3336], ["In", "2b", 0, 0.5, 0.5], ["In", "4i", 0, 0, 0.165], ["In", "4j", 0.5, 0, 0.3296], ["Sn", "2c", 0.5, 0.5, 0]], "relaxed_in": "r²SCAN", "starting_structure": "a calculated one from the Alexandria database"}, "ground_state": {"method": "r²SCAN", "program": "dft", "energy_above_hull_meV_per_atom": 31, "magnetic_order": "none"}, "notes_on_the_results": {"notes": ["The free electrons' plasma energy is 8.56 eV (8.8 along a, 8.0 along b and 8.9 along c). The plasmon is given for light polarised along c, where the crystal conducts best. With the transitions between bands, the lowest plasmon lies at 11.75 eV, where that polarisation's ε₁ rises through zero and ε₂, with the free electrons' part, is 0.09.", "Up to 8 eV, the mean ε₂ of the transitions between bands has local peaks of 46 at 1.1 eV and 31 at 1.9 eV. For light polarised along c, the ε₂ of the transitions between bands is already over 1 at 0.3 eV, the lowest energy that is looked at, so no onset is given. A clear window, in which it stays under 1 just above the plasmon, is looked for only where the plasmon lies under 5 eV.", "At 633 nm, by axis, ε is −35 + 22i along a, −3.1 + 43i along b and −35 + 22i along c. Depending on the polarisation, it reflects 85% along a, 66% along b and 85% along c, a contrast of 19 points.", "Between 0.5 and 5 eV, a small sphere of it in water absorbs with its most prominent peak at 1.52 eV, where its cross-section for each volume is 11 μm² per μm³ and ε is −4.4 + 5.6i for the polarisation that absorbs most. By 5 eV that cross-section has risen further, to 91. The sphere's plasmon needs ε₁ near −3.5 and a small ε₂.", "From 1.57 eV to 1.91 eV, ε₁ is negative for one polarisation and positive for another. But to count as hyperbolic it has to be larger in size than ε₂ in both, and no such range is 0.05 eV wide. Within that stretch it comes nearest at 1.68 eV, where ε is −32 + 28i along a, 15 + 15i along b and −32 + 28i along c."]}, "run_times": {"this_property": ["r²SCAN single point with independent-particle optics (12 atoms, 288 k-points, 144-point k-mesh for the optics, 149 bands, k·p interpolation between the k-points): 3.3 min on 4 vCPUs (AMD EPYC)."]}}